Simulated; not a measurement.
{"film": "amorphous In–Ga oxide (In:Ga = 1:5)", "defect": "one added H", "series": "Added H atoms in amorphous In–Ga oxide (In:Ga = 1:5), from site to site", "method": "Plane-wave PAW DFT in our DFT code, at the one k-point (¼, ¼, ¼) and at the film's own fixed lattice. r²SCAN found the structures, with the middle of a smooth cutoff at 330 eV in the searches and then at 540 eV. HSE06, DD-PBE0 and HISS are single points at those structures, at 510 eV. DD-PBE0 has 1/ε∞ = 0.298 of exact exchange, by the film's calculated ε∞, and HISS is a double range-separated hybrid. An even number of electrons was relaxed without spin, and then tested for a lower magnetic state in r²SCAN, but in the hybrids only at saddles with a narrow gap. \"HSE06, relaxed\" is no single point, but has each structure converged again in HSE06. At each charge DFT relaxed starting structures about the site, and for a full shell that stayed there a learned potential proposed more. The lowest form at the site was taken, which needn't be the lowest in the cell. Where hops were searched, it then settled, step by step, into any lower minimum that it reaches with its electrons kept, either over less than 0.2 eV or, if that minimum is no hop away, by a way no higher than its lowest hop. Values are for the settled form unless they say otherwise. H was searched throughout one sphere, of radius 3.5 Å about an O, so its forms lie at different places. At +1 it's a hydroxyl. At −1 it was searched as H⁻ on metal, and separately as a hydroxyl beside two electrons that metals trap within 4.2 Å of the H, and a level takes the lower of those in each method unless it says otherwise. That second search mostly began by drawing two metals together as the O between them made way. It had no learned potential, hops or settling, so how fast its form arises is unknown, and charge 0 wasn't started from it. A hop moves an O or H by over 1.5 Å to another site, or changes what an H is bonded to. It keeps any trapped electrons at every minimum and saddle on its way, and in r²SCAN has a barrier back of at least 0.15 eV. Its barrier is r²SCAN's highest saddle over the start, with no zero-point energy or correction for images. Where it has several, those within 0.1 eV of that one were tested too, and some lower ones, as where its prefactor is large. Its rate adds the waiting time over any of them that lengthens the wait by a quarter or more in some method. An untested one may still be the slowest. A rate is along that one way, and counts no time in any minimum but the start. A hop's end may fall further. A single hop may be undone, so these aren't the activation energies of diffusion. Climbing-image nudged elastic bands (NEBs) ran towards the likeliest neighbouring minima. A saddle was sought at each hump, and any that converged was relaxed down both sides, until saddles, or NEBs with no hump, joined the two ends, or a few rounds had run. The lowest hops found are given, with each sort of end in turn. Rates are from harmonic transition-state theory with quantum modes and no thermal expansion, times Skodje and Truhlar's tunnelling factor for a parabolic barrier. A prefactor is one saddle's rate divided by exp(−barrier/kT), so it includes the zero-point energy, which the barrier leaves out. Every method's rate has r²SCAN's prefactor, in which any other mode within 15 cm⁻¹ of zero counts as 15. The modes are the whole cell's, at the lower cutoff. Structures and charges are r²SCAN's. In, Ga and Zn count as bonded to O within 2.65, 2.35 and 2.5 Å, and to H within 2.45, 2.2 and 2.25. A bond to O is broken or made if it passes that by 0.15 Å on both sides. Coordinates are in Å from the O, the vacant site, the H or the middle of two H.", "film's_making": "The film is modelled by 8 cubic, periodic and stoichiometric cells of 180 atoms, with no surface and no hydrogen of their own. A learned potential cooled each from a melt, at 10 K/ps from 1,900 to 700 K, at no pressure. r²SCAN relaxed the cells to zero pressure, though a cube keeps a shear stress of about 1 GPa, and aged them: it put a vacancy (neutral, and +2) or a proton at each O, or a hydride beside each metal atom, relaxed, undid that and relaxed again, and kept any form that was over 0.04 eV lower with no O–O or metal–metal bond. A wider search can still find lower ones. A sputtered or ALD film isn't made so, and its structure may differ.", "known_errors": "At 34 sites r²SCAN's search was repeated with twice the effort and another seed. Of their 50 lowest barriers, 37 stayed within 0.05 eV. The rest moved by a median of 24%, and three several-fold, mostly as the defect began in another form. At the full cutoff and with opposite finite differences, 12 hops' r²SCAN prefactors moved by 0.08 of a decade (root mean square; 20%), but the harmonic approximation itself wasn't tested. Converged again in cells eight times as large, in r²SCAN at the lower cutoff, 61 barriers moved by 0.10 eV (root mean square; 12% of their mean), and most where the defect rearranges the film widely. Nine more had saddles whose filled level lay over r²SCAN's conduction edge or within 0.3 eV of it, and at least four of those ionised. Even with their electrons kept at the defect, the nine fell by 25% on average (17% in HSE06 at those structures), and two by over 75%. At the same structures, 31 r²SCAN barriers differed in VASP by 0.05 eV (root mean square; 6%). Against the RPA at the same structures, 36 barriers of defects with H were on average 12% lower in r²SCAN, and 7 to 8% in HSE06 and DD-PBE0, while HISS's scattered by 12%. For 24 of bare vacancies, the root mean square difference was 5% in HSE06 and DD-PBE0, 10% in r²SCAN and 14% in HISS. ", "lab_check": "We found no measurement of single hops in a film, or of H⁻'s, so only H⁺'s long-range diffusion was tested. For H⁺ in crystalline In₂O₃, HSE06's diffusivity at 450 °C was 6 times the measured one, within our bar of 30 times, but its activation energy was 44% (0.21 eV) too high, which misses our bar of 25%. In amorphous InGaZnO₄, HSE06's diffusivity (a geometric mean of eight cells) was off from four measured ones by a factor of 12 (from the logarithms' root mean square), within the bar of 30, being about 12 times too low at 100 °C and 19 times too high at 400. Its activation energy was 54% (0.44 eV) over the slope through those four, which misses the bar of 25%, and the other methods' were 46 to 68% over. The search was widened after the first comparison, in which HSE06 had a factor of 14 and 61%. The four are from one study, by way of a later paper's figure, of films rich in H whose ratio we took to be 1:1:1, and don't lie on one line: deuterium's slope up to 200 °C is 0.89 eV, and H's from 300 °C is 1.29. In crystalline ZnO, where we set no bar as measured slopes disagree, HSE06's diffusivity at 300 °C was about 85 times two measured ones, which traps may lower. Models of films' anneals and transistors' drift that were built on like calculations have missed their tests against measurements.", "cell": {"atoms": "In12 Ga60 O108", "side_Å": 12.96, "film's_density_g/cm³": 5.5}, "site": "cell 5, site 150, an O that was chosen at random, apart from its cell's others", "charges": [{"charge": "+1", "start": {"hydrogen_is": "a hydroxyl", "hydrogen": [{"nearest_O_Å": 0.992, "next_O_Å": 1.77, "between_those_O_Å": 2.76, "nearest_O's_metals": "Ga at 1.91 Å (4 O), Ga at 1.95 Å (5 O)", "Bader_charge_e": 0.62}]}, "search": "18 relaxations at neighbouring places, 35 NEBs and 47 saddles, after pooling with another search in this cell", "hops": [{"hop": "the proton moves to another O", "saddles_on_the_way": 2, "H_moves_Å": [1.99], "film's_change": {"furthest_move": "Ga by 0.40 Å", "bonds_made": "2 Ga–O"}, "saddle": {"its_unstable_mode_moves_most": "H", "hydrogen": [{"nearest_O_Å": 1.161, "next_O_Å": 1.29, "between_those_O_Å": 2.39, "nearest_O's_metals": "Ga at 1.93 Å (5 O), Ga at 1.94 Å (4 O), In at 2.27 Å (6 O)", "Bader_charge_e": 0.62}], "atoms_within_3.5_Å_of_the_moving_H_xyz": "H 0.00 0.00 0.00; O 0.66 -0.90 0.34; O -0.71 1.06 0.17; In -0.19 0.05 2.21; O 0.42 0.51 -2.22; Ga -0.02 2.07 -1.27; Ga -0.54 -2.38 0.00; O -1.90 -1.59 1.06; Ga 2.49 -1.11 -0.27; O -1.29 -2.07 -1.67; O 1.25 1.62 2.36; In -2.63 1.53 0.92; Ga -0.55 -1.08 -3.00; Ga 2.40 2.00 0.90; O 1.60 2.77 -0.63; O 3.25 0.44 0.33", "imaginary_wavenumber_cm⁻¹": 719}, "end": {"hydrogen_is": "a hydroxyl", "hydrogen": [{"nearest_O_Å": 0.971, "next_O_Å": 2.33, "between_those_O_Å": 2.96, "nearest_O's_metals": "Ga at 1.95 Å (5 O), In at 2.16 Å (5 O), In at 2.45 Å (6 O)", "Bader_charge_e": 0.6}]}, "end_over_the_start_eV": {"r²SCAN": -0.08, "HSE06": 0.0, "DD-PBE0": 0.05, "HISS": 0.22, "HSE06, relaxed": 0.0}, "barrier_eV": {"r²SCAN": 0.37, "HSE06": 0.46, "DD-PBE0": 0.54, "HISS": 0.74, "HSE06, relaxed": 0.45}, "barrier's_range_across_methods": {"eV": 0.38, "percent_of_their_mean": 74}, "zero-point_change_eV": -0.18, "other_saddles_that_slow_it": [{"over_r²SCAN's_highest_eV": {"r²SCAN": -0.12, "HSE06": -0.17, "DD-PBE0": -0.2, "HISS": -0.32}, "imaginary_wavenumber_cm⁻¹": 715, "zero-point_change_eV": -0.14, "prefactor_THz": {"100 °C": 400.0, "250 °C": 140.0, "400 °C": 81.0}}], "rates": {"100 °C": {"prefactor_THz": 1900.0, "log10_of_the_rate_per_second": {"r²SCAN": 10.3, "HSE06": 9.1, "DD-PBE0": 8.0, "HISS": 5.2, "HSE06, relaxed": 9.1}, "range_in_decades": 5.1, "H's_rate_over_D's": 3.0}, "250 °C": {"prefactor_THz": 510.0, "log10_of_the_rate_per_second": {"r²SCAN": 11.1, "HSE06": 10.2, "DD-PBE0": 9.5, "HISS": 7.5, "HSE06, relaxed": 10.3}, "range_in_decades": 3.5, "H's_rate_over_D's": 2.3}, "400 °C": {"prefactor_THz": 270.0, "log10_of_the_rate_per_second": {"r²SCAN": 11.5, "HSE06": 10.9, "DD-PBE0": 10.4, "HISS": 8.9, "HSE06, relaxed": 11.0}, "range_in_decades": 2.7, "H's_rate_over_D's": 2.0}}, "notes": ["Its rates, and H's over D's (in r²SCAN), count the other saddle given too, while the barrier and the prefactor beside them are those of r²SCAN's highest alone. A height over it is from single points at both saddles, as the search left them, with spin tested only at a narrow gap. Relaxed HSE06 takes HSE06's."]}, {"hop": "the proton moves to another O", "saddles_on_the_way": 1, "H_moves_Å": [3.07], "film's_change": {"furthest_move": "Ga by 0.43 Å", "bonds_broken": "1 Ga–O", "bonds_made": "2 Ga–O"}, "saddle": {"its_unstable_mode_moves_most": "H", "hydrogen": [{"nearest_O_Å": 1.199, "next_O_Å": 1.24, "between_those_O_Å": 2.44, "nearest_O's_metals": "Ga at 1.87 Å (5 O), Ga at 1.89 Å (4 O)", "Bader_charge_e": 0.61}], "atoms_within_3.5_Å_of_the_moving_H_xyz": "H 0.00 0.00 0.00; O -0.90 0.08 -0.79; O 0.86 -0.15 0.88; Ga 0.56 -2.00 0.80; Ga -1.77 1.53 0.06; Ga 0.65 1.32 1.99; Ga -0.16 0.03 -2.50; O -0.19 2.44 0.65; O -1.10 -1.88 1.66; O 1.46 -2.30 -0.82; O -2.52 0.61 1.43; O 0.55 1.92 -2.33; Ga 1.19 2.91 -0.82; O -0.70 -1.79 -2.69; O 2.46 2.38 0.37", "imaginary_wavenumber_cm⁻¹": 643}, "end": {"hydrogen_is": "a hydroxyl", "hydrogen": [{"nearest_O_Å": 0.969, "next_O_Å": 2.27, "between_those_O_Å": 2.94, "nearest_O's_metals": "Ga at 1.96 Å (5 O), Ga at 1.96 Å (4 O)", "Bader_charge_e": 0.58}]}, "end_over_the_start_eV": {"r²SCAN": 0.17, "HSE06": 0.18, "DD-PBE0": 0.19, "HISS": 0.24, "HSE06, relaxed": 0.18}, "barrier_eV": {"r²SCAN": 0.62, "HSE06": 0.59, "DD-PBE0": 0.59, "HISS": 0.6, "HSE06, relaxed": 0.59}, "barrier's_range_across_methods": {"eV": 0.04, "percent_of_their_mean": 6}, "zero-point_change_eV": -0.09, "rates": {"100 °C": {"prefactor_THz": 45.0, "log10_of_the_rate_per_second": {"r²SCAN": 5.2, "HSE06": 5.7, "DD-PBE0": 5.7, "HISS": 5.5, "HSE06, relaxed": 5.7}, "range_in_decades": 0.5, "H's_rate_over_D's": 3.5}, "250 °C": {"prefactor_THz": 18.0, "log10_of_the_rate_per_second": {"r²SCAN": 7.3, "HSE06": 7.6, "DD-PBE0": 7.6, "HISS": 7.5, "HSE06, relaxed": 7.6}, "range_in_decades": 0.4, "H's_rate_over_D's": 2.5}, "400 °C": {"prefactor_THz": 11.0, "log10_of_the_rate_per_second": {"r²SCAN": 8.4, "HSE06": 8.7, "DD-PBE0": 8.7, "HISS": 8.6, "HSE06, relaxed": 8.7}, "range_in_decades": 0.3, "H's_rate_over_D's": 2.0}}}, {"hop": "the proton moves to another O", "saddles_on_the_way": 1, "H_moves_Å": [4.21], "film's_change": {"furthest_move": "Ga by 0.92 Å", "move_over_0.5_Å": "1 Ga and 1 O", "bonds_broken": "2 Ga–O", "bonds_made": "2 Ga–O"}, "saddle": {"its_unstable_mode_moves_most": "H", "hydrogen": [{"nearest_O_Å": 1.003, "next_O_Å": 1.7, "between_those_O_Å": 2.56, "nearest_O's_metals": "Ga at 1.93 Å (4 O), Ga at 1.96 Å (5 O)", "Bader_charge_e": 0.6}], "atoms_within_3.5_Å_of_the_moving_H_xyz": "H 0.00 0.00 0.00; O -0.51 -0.35 -0.79; O 1.60 0.26 0.52; Ga 0.66 -1.87 -0.61; Ga -0.31 1.34 -1.75; Ga 1.17 1.68 1.60; O -0.08 -2.62 0.85; O -1.74 2.01 -0.75; Ga 2.68 0.27 -0.99; O 0.84 2.60 -0.91; O 1.51 0.84 -2.48; Ga -2.88 0.90 0.17; O 2.29 -1.61 -1.25; O 0.30 0.87 2.96; O -2.77 0.53 1.94", "imaginary_wavenumber_cm⁻¹": 133}, "end": {"hydrogen_is": "a hydroxyl", "hydrogen": [{"nearest_O_Å": 0.982, "next_O_Å": 1.96, "between_those_O_Å": 2.91, "nearest_O's_metals": "Ga at 1.96 Å (5 O), Ga at 1.99 Å (5 O), Ga at 2.30 Å (6 O)", "Bader_charge_e": 0.62}]}, "end_over_the_start_eV": {"r²SCAN": 0.18, "HSE06": 0.19, "DD-PBE0": 0.18, "HISS": 0.21, "HSE06, relaxed": 0.19}, "barrier_eV": {"r²SCAN": 0.94, "HSE06": 0.89, "DD-PBE0": 0.87, "HISS": 0.84, "HSE06, relaxed": 0.9}, "barrier's_range_across_methods": {"eV": 0.1, "percent_of_their_mean": 11}, "zero-point_change_eV": 0.01, "rates": {"100 °C": {"prefactor_THz": 4.2, "log10_of_the_rate_per_second": {"r²SCAN": -0.1, "HSE06": 0.6, "DD-PBE0": 0.9, "HISS": 1.3, "HSE06, relaxed": 0.5}, "range_in_decades": 1.4, "H's_rate_over_D's": 1.2}, "250 °C": {"prefactor_THz": 4.6, "log10_of_the_rate_per_second": {"r²SCAN": 3.6, "HSE06": 4.1, "DD-PBE0": 4.3, "HISS": 4.6, "HSE06, relaxed": 4.0}, "range_in_decades": 1.0, "H's_rate_over_D's": 1.2}, "400 °C": {"prefactor_THz": 4.8, "log10_of_the_rate_per_second": {"r²SCAN": 5.6, "HSE06": 6.0, "DD-PBE0": 6.2, "HISS": 6.4, "HSE06, relaxed": 5.9}, "range_in_decades": 0.8, "H's_rate_over_D's": 1.2}}}]}, {"charge": "−1", "start": {"hydrogen_is": "H on metal", "hydrogen": [{"nearest_O_Å": 2.342, "its_metals": "Ga at 1.58 Å (4 O), Ga at 2.11 Å (4 O)", "Bader_charge_e": -0.47}]}, "search": "22 relaxations at neighbouring places, 15 NEBs and 15 saddles", "ionising": "It can give electrons to the conduction band, as it becomes a hydroxyl. In r²SCAN the lowest such way found has its top 1.43 eV over the start. That is only an upper bound, and has no rate, since the band lies well over its true edge at this k-point.", "hops": [{"hop": "H moves among the metals", "saddles_on_the_way": 1, "H_moves_Å": [2.98], "film's_change": {"furthest_move": "Ga by 0.77 Å", "move_over_0.5_Å": "1 Ga and 3 O", "bonds_broken": "1 In–O and 1 Ga–O", "bonds_made": "2 Ga–O"}, "saddle": {"its_unstable_mode_moves_most": "H", "hydrogen": [{"nearest_O_Å": 2.404, "its_metals": "In at 1.92 Å (5 O)", "Bader_charge_e": -0.48}], "atoms_within_3.5_Å_of_the_moving_H_xyz": "H 0.00 0.00 0.00; In 1.26 -1.20 -0.81; Ga -1.71 0.01 -1.65; O -0.22 -2.39 0.06; O 2.08 0.74 -1.22; O -0.04 -0.29 2.51; Ga -0.78 -1.75 1.70; O -0.08 -0.39 -2.55; O -1.08 1.85 -1.57; Ga -0.40 2.79 -0.03; O 0.96 2.45 1.12; Ga 0.67 1.49 -2.39; O -1.68 2.07 1.37; O -3.00 -0.04 -0.27; Ga -0.90 1.32 2.91; In 2.85 1.90 0.49; O 2.92 0.24 1.85", "imaginary_wavenumber_cm⁻¹": 154}, "end": {"hydrogen_is": "H on metal", "hydrogen": [{"nearest_O_Å": 2.318, "its_metals": "In at 1.70 Å (4 O)", "Bader_charge_e": -0.28}]}, "end_over_the_start_eV": {"r²SCAN": 0.21, "HSE06": 0.13, "DD-PBE0": 0.1, "HISS": 0.09, "HSE06, relaxed": 0.12}, "barrier_eV": {"r²SCAN": 0.51, "HSE06": 0.5, "DD-PBE0": 0.5, "HISS": 0.55, "HSE06, relaxed": 0.51}, "barrier's_range_across_methods": {"eV": 0.05, "percent_of_their_mean": 9}, "zero-point_change_eV": -0.05, "rates": {"100 °C": {"prefactor_THz": 19.0, "log10_of_the_rate_per_second": {"r²SCAN": 6.4, "HSE06": 6.5, "DD-PBE0": 6.5, "HISS": 5.9, "HSE06, relaxed": 6.4}, "range_in_decades": 0.7, "H's_rate_over_D's": 1.6}, "250 °C": {"prefactor_THz": 14.0, "log10_of_the_rate_per_second": {"r²SCAN": 8.2, "HSE06": 8.3, "DD-PBE0": 8.3, "HISS": 7.9, "HSE06, relaxed": 8.2}, "range_in_decades": 0.5, "H's_rate_over_D's": 1.4}, "400 °C": {"prefactor_THz": 11.0, "log10_of_the_rate_per_second": {"r²SCAN": 9.2, "HSE06": 9.3, "DD-PBE0": 9.3, "HISS": 9.0, "HSE06, relaxed": 9.2}, "range_in_decades": 0.4, "H's_rate_over_D's": 1.3}}}, {"hop": "H moves among the metals", "saddles_on_the_way": 1, "H_moves_Å": [2.86], "film's_change": {"furthest_move": "O by 1.33 Å", "move_over_0.5_Å": "1 O, 1 In and 1 Ga", "bonds_broken": "1 In–O and 3 Ga–O", "bonds_made": "3 Ga–O"}, "saddle": {"its_unstable_mode_moves_most": "H", "hydrogen": [{"nearest_O_Å": 2.27, "its_metals": "Ga at 1.66 Å (4 O), Ga at 2.05 Å (4 O)", "Bader_charge_e": -0.49}], "atoms_within_3.5_Å_of_the_moving_H_xyz": "H 0.00 0.00 0.00; Ga -1.31 0.95 -0.34; Ga 0.98 1.05 1.47; O 1.93 -0.54 1.07; O 0.19 2.29 0.18; Ga 1.05 -2.01 0.45; O -0.70 -2.09 1.09; O -1.57 -0.15 -1.91; O -2.36 0.25 0.96; O -0.19 0.67 2.93; Ga 0.00 -0.25 -3.06; O 0.85 1.40 -2.65; O 1.64 -2.46 -1.25; In -1.69 -0.89 2.59; Ga 1.49 2.64 -1.36", "imaginary_wavenumber_cm⁻¹": 101}, "end": {"hydrogen_is": "H on metal", "hydrogen": [{"nearest_O_Å": 2.101, "its_metals": "Ga at 1.51 Å (3 O), Ga at 1.98 Å (4 O)", "Bader_charge_e": -0.4}]}, "end_over_the_start_eV": {"r²SCAN": 0.12, "HSE06": 0.22, "DD-PBE0": 0.25, "HISS": 0.32}, "barrier_eV": {"r²SCAN": 0.8, "HSE06": 0.82, "DD-PBE0": 0.84, "HISS": 0.92, "HSE06, relaxed": 0.82}, "barrier's_range_across_methods": {"eV": 0.12, "percent_of_their_mean": 14}, "zero-point_change_eV": -0.02, "rates": {"100 °C": {"prefactor_THz": 7.7, "log10_of_the_rate_per_second": {"r²SCAN": 2.1, "HSE06": 1.8, "DD-PBE0": 1.5, "HISS": 0.4, "HSE06, relaxed": 1.8}, "range_in_decades": 1.6, "H's_rate_over_D's": 1.1}, "250 °C": {"prefactor_THz": 7.0, "log10_of_the_rate_per_second": {"r²SCAN": 5.1, "HSE06": 4.9, "DD-PBE0": 4.7, "HISS": 4.0, "HSE06, relaxed": 4.9}, "range_in_decades": 1.1, "H's_rate_over_D's": 1.1}, "400 °C": {"prefactor_THz": 6.6, "log10_of_the_rate_per_second": {"r²SCAN": 6.8, "HSE06": 6.7, "DD-PBE0": 6.5, "HISS": 5.9, "HSE06, relaxed": 6.7}, "range_in_decades": 0.9, "H's_rate_over_D's": 1.1}}, "notes": ["At the end, relaxing in HSE06 led to another structure, with a move of 0.6 Å, so that has no value."]}]}], "note_on_the_runs": "A run of rough relaxations has up to four, with the time of all and the steps of the longest.", "run_times": ["rough r²SCAN relaxations of a search, in our DFT code (181 atoms): 250 s on 8 vCPUs (AMD EPYC).", "rough r²SCAN relaxations of a search, in our DFT code, 10 runs (181 atoms): 230 to 1,066 s each on 4 vCPUs (AMD EPYC, Intel Xeon).", "rough r²SCAN bands, with their saddles and descents, in our DFT code, 42 runs (181 atoms): 262 to 5,936 s each on 8 vCPUs (AMD EPYC, Intel Xeon).", "rough r²SCAN bands, with their saddles and descents, in our DFT code, 8 runs (181 atoms): 696 to 4,119 s each on 4 vCPUs (AMD EPYC, Intel Xeon).", "a rough r²SCAN saddle and its descents, in our DFT code (181 atoms): 402 s on 4 vCPUs (AMD EPYC).", "r²SCAN saddle search and single point, in our DFT code, 6 runs (181 atoms): 239 to 1,052 s each on 8 vCPUs (AMD EPYC, AMD EPYC 9755, Intel Xeon).", "single points in HSE06, DD-PBE0, HISS, with the search for lower states, in our DFT code, 8 runs (181 atoms): 40 to 67 s each on one H100.", "HSE06 saddle search and single point, in our DFT code, 3 runs (181 atoms): 31 to 34 s each on one H100.", "r²SCAN relaxation and single point, in our DFT code, 5 runs (181 atoms): 248 to 514 s each on 8 vCPUs (AMD EPYC, Intel Xeon).", "HSE06 relaxation and single point, in our DFT code, 4 runs (181 atoms): 23 to 30 s each on one H100.", "the whole cell's rough r²SCAN force constants, by finite differences, in our DFT code, 7 runs (181 atoms): 191 to 260 s each on one H100.", "single points in HSE06, DD-PBE0, HISS, with the search for lower states, in our DFT code, 2 runs (181 atoms): 940 to 956 s each on 16 vCPUs (AMD EPYC).", "HSE06 saddle search and single point, in our DFT code, 2 runs (181 atoms): 769 to 823 s each on 16 vCPUs (AMD EPYC).", "the whole cell's rough r²SCAN force constants, by finite differences, in our DFT code (181 atoms): 17,659 s on 4 vCPUs (AMD EPYC).", "HSE06 relaxation and single point, in our DFT code (181 atoms): 1,250 s on 16 vCPUs (Intel Xeon).", "single points in r²SCAN, HSE06, DD-PBE0, HISS, with the search for lower states, in our DFT code, 2 runs (181 atoms): 42 to 43 s each on one H100."]}